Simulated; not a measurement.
{"formula": "Rb3Ba2USe6", "space_group": "C2/m", "property": "electric field gradients and quadrupole couplings", "method": {"name": "r²SCAN+rVV10", "program": "dft", "known_error": "In our tests on 74 crystals, none a known magnet or with a U, 83 quadrupole couplings lay typically 10% from the measured ones, but small ones can be far off, and in four salts with nearly degenerate d orbitals Fe's Mössbauer splittings were mostly 1.6 to 3 times too large."}, "notes": ["The gradients are for atoms at rest. Vzz is the tensor's principal value of largest size. A coupling is the size of eQVzz/h, for the isotope's tabulated quadrupole moment Q (Stone, IAEA, INDC(NDS)-0833, 2021). A site's number counts its element's sites in the structure's order.", "Spin–orbit coupling is left out, which can move the gradients at and beside U. In our tests it moved some heavy elements' by next to nothing, and Bi's in Bi₂Se₃ by over half.", "The gradients are those of the magnetic state, whose order, uneven filling of the orbitals or slight distortion can give a site a gradient or an asymmetry that the structure's symmetry forbids. Where it makes a site's atoms differ, the largest is given. An NQR line leaves out the hyperfine field of that order, which would split it.", "The remaining notes are on the crystal's structure and ground state.", "A partly filled 5f shell has several states in r²SCAN, and a calculation can end in one that is up to 0.1 eV per atom above the lowest, with another gap and another ranking of the magnetic orders.", "The ground state's moments on uranium are the spins alone, without the orbital moments that spin–orbit coupling brings. The real moments on uranium, and their order, may be quite different, or they may vanish.", "r²SCAN puts the filled 5f levels of uranium too high and the empty ones too low, so the real gap may be much wider than r²SCAN's.", "With spin–orbit coupling a gap in r²SCAN+rVV10 is usually too narrow, so it needn't be nearer the real one than the gap without.", "r²SCAN+rVV10 can choose the wrong magnetic order, or give one to a crystal that really has none."], "caution": "Some of these results are doubtful; see the notes after them.", "values": {"sites": {"Rb1": {"Vzz_1e21_V_per_m2": -5.93, "asymmetry": 0.63, "Vzz_axis": "at 36° to its shortest bond (to Se)", "isotope": "87Rb", "quadrupole_coupling_size_MHz": 19.1, "highest_NQR_line_MHz": 10.2}, "Rb2": {"Vzz_1e21_V_per_m2": -3.73, "asymmetry": 0.18, "Vzz_axis": "at 25° to its shortest bond (to Se)", "isotope": "87Rb", "quadrupole_coupling_size_MHz": 12.0, "highest_NQR_line_MHz": 6.05}, "Ba": {"Vzz_1e21_V_per_m2": 6.22, "asymmetry": 0.07, "isotope": "137Ba", "quadrupole_coupling_size_MHz": 35.5, "highest_NQR_line_MHz": 17.8}, "U": {"Vzz_1e21_V_per_m2": null}, "Se1": {"Vzz_1e21_V_per_m2": 4.3, "asymmetry": 0.28}, "Se2": {"Vzz_1e21_V_per_m2": 4.51, "asymmetry": 0.24}}}, "structure": {"cell": {"a": 7.919, "b": 13.671, "c": 8.23, "beta": 108.86}, "sites": [["Rb", "2a", 0, 0, 0], ["Rb", "4g", 0, 0.3263, 0], ["Ba", "4h", 0, 0.1658, 0.5], ["U", "2d", 0, 0.5, 0.5], ["Se", "4i", 0.2821, 0, 0.7067], ["Se", "8j", 0.2137, 0.3548, 0.7057]], "relaxed_in": "r²SCAN+rVV10", "starting_structure": "a calculated one from the Alexandria database"}, "ground_state": {"method": "r²SCAN+rVV10", "program": "dft", "energy_above_hull_meV_per_atom": 0, "magnetic_order": "antiferromagnetic"}, "notes_on_the_results": {"notes": ["In 10²¹ V/m², Vzz comes out as −1.5 (asymmetry 0.89) at U. That isn't given as a value, since the f shell may be partly filled, and this calculation can't be relied on for which of its orbitals are filled.", "Where the asymmetry is near 1, Vzz's sign and axis say little.", "The remaining notes are on the crystal's structure and ground state.", "The spins lie 7.9 Å or more apart and hardly couple, so they would be paramagnetic at all but the lowest temperatures.", "The ground state's band edges weren't searched for again with spin–orbit coupling, so its gap with that may be too wide."]}, "run_times": {"this_property": ["r²SCAN+rVV10 single point with electric field gradients (24 atoms, 48 k-points, spin-polarised): 64 s on 16 vCPUs (AMD EPYC)."]}}